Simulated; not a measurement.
{"material": "amorphous SiO₂/largely crystalline HfO₂ with an oxide layer of 50% Lu and 50% Y", "family": "dipole layers between amorphous silica and largely crystalline hafnia", "design": {"dopant": "Lu", "codopant": "Y", "share": 50}, "added_cations_1e14_per_cm2": {"Lu": 3.63, "Y": 3.63}, "method": "Learned potentials made this structure. NEP89 quenched the two films, and PET-MAD relaxed them, and then, with every mass set to 25 u, melted the middle of the stack at 5000 K, held it at 3200 K for 4.5 ps, cooled it to 1400 K in 9 ps and then to 100 K, and relaxed it. r²SCAN at 500 eV (PAW, Γ point, dipole correction) then relaxed it for up to 12 steps, towards 0.12 eV/Å. Atoms tagged 0 stayed where the potentials put them, and those tagged 2 moved as one body. The undoped stacks' and crystalline oxides' values were calculated beforehand in the DFT code, with the same PAW files. A threshold shift is the vacuum step of a blank, which is the same stack with a layer of HfO₂, less this stack's.", "check_against_measurements": "This method missed its check: for six elements, differences between mean shifts were 0.32 V off, where 0.25 was allowed and predicting no change gives 0.44. That supports a large change's direction, and not its size. The other quantities are unchecked. No measured shift was compared for Lu. Measured with Y alone, in other stacks: −0.14 V for 0.1 nm of its oxide, and −0.22 V for 0.7 nm (Zheng et al., IEEE Transactions on Electron Devices, 2022).", "limits": "There is no silicon channel, gate metal or fixed charge, and the layer was put at the interface by hand. The potentials have no explicit long-range electrostatics. PET-MAD's energies favour large dipoles more than r²SCAN's do, so it probably exaggerates differences between layers. The slab's free faces can set its gap. The melt's height is fixed by an assumed volume for each oxide, which the added thickness mostly repeats.", "note": "This is one small glass. Its step scatters from glass to glass by 0.6 to 1.2 V, depending on the layer, so only the mean of many is a prediction. A state's shares are as the DFT code divides it among the atoms, and another division would give other shares.", "zero_of_the_shifts": "The blank only adds HfO₂ to HfO₂, which should shift nothing, yet its vacuum step lies 0.26 ± 0.05 V from that of the stack with no layer, for an unknown cause. So the zero of these shifts is unsure by about that much, and those from the blank were mostly more negative than the measured ones.", "threshold_shift_of_all_cells_V": {"mean": -0.373, "standard_error": 0.077, "cells": 128, "mean_from_the_stack_with_no_layer": -0.108}, "r2SCAN": {"vacuum_step_hafnia_less_silica_eV": -1.352, "slab_gap_eV": 3.933, "highest_filled_state_shares": {"Si": 0.03, "O": 0.94, "Hf": 0.0, "Y": 0.02, "Lu": 0.01}, "lowest_empty_state_shares": {"Si": 0.0, "O": 0.39, "Hf": 0.61, "Y": 0.0, "Lu": 0.0}, "threshold_shift_V": -0.121, "largest_force_left_eV_per_angstrom": 0.816, "dopants": {"Lu": {"effective_coordination_number": 4.8, "oxygen_bond_angstrom": 2.199, "share_of_its_oxygens_on_Si": 0.63, "share_of_its_oxygens_on_Hf": 0.42}, "Y": {"effective_coordination_number": 5.27, "oxygen_bond_angstrom": 2.273, "share_of_its_oxygens_on_Si": 0.48, "share_of_its_oxygens_on_Hf": 0.57}}, "Si_O_Si_bridges": 40, "oxygens_on_one_Si": 16, "O_O_bonds": 0}, "structure_from_the_learned_potentials": {"cell_angstrom": [10.5, 10.5, 29.0], "elements": "Si Si O O O O O Si O O Si O O O Si O O O Si O O Si Si O O O O Si O O O O Si O Si O Si O Si O O O O O Si O Si Si Si O O Si Si O O O O O O Si O O O O O Si O Si Si O Si O O O O Hf O Hf Hf Hf O O O O O O Hf Hf Hf O O O Hf Hf Hf O O O O O Hf O O O O Hf Hf O O Hf O Hf O O O Hf Hf O O O Hf Hf O O Hf O Hf Hf O Hf O Hf O O O O O O O O O O O O Y O Lu Y O O O Lu O O Lu O O Y O Y Lu O O O", "tags": "00011101010000001100100100011011000111101101111110000000010110110001011022212212211211211212211211212222111122221212121212111122212211111111222211111111111111111111", "positions_angstrom": [[7.484, 8.54, 6.169], [7.099, 0.85, 6.158], [1.597, 6.34, 5.826], [4.606, 0.423, 12.384], [5.577, 4.668, 12.069], [7.632, 1.651, 10.997], [4.735, 9.194, 8.835], [2.598, 7.224, 11.037], [6.748, 2.186, 5.291], [2.274, 7.463, 12.588], [2.865, 2.581, 6.294], [6.34, 3.605, 7.402], [8.898, 7.745, 6.216], [1.711, 3.65, 5.857], [1.023, 4.974, 6.468], [5.766, 0.5, 7.057], [4.204, 2.814, 16.002], [10.403, 3.954, 13.766], [5.43, 6.338, 5.932], [4.28, 2.982, 5.654], [8.056, 2.916, 13.449], [6.027, 9.98, 8.308], [9.657, 0.68, 7.988], [10.009, 2.608, 11.49], [5.428, 6.012, 7.548], [2.886, 7.628, 7.783], [1.308, 4.886, 8.07], [6.158, 5.358, 13.527], [1.415, 6.323, 10.353], [9.919, 5.189, 6.276], [6.705, 10.364, 9.701], [3.323, 2.422, 13.295], [6.574, 5.019, 8.184], [10.076, 2.051, 8.782], [5.82, 3.424, 5.861], [1.563, 3.137, 10.047], [5.282, 10.31, 13.75], [1.859, 0.391, 12.2], [3.078, 3.125, 14.772], [6.456, 7.503, 5.503], [3.586, 1.752, 10.593], [9.96, 4.624, 9.76], [7.07, 8.876, 7.717], [5.292, 6.609, 14.07], [4.95, 5.161, 10.616], [6.342, 5.118, 9.766], [9.626, 2.721, 13.084], [3.19, 1.221, 12.119], [8.124, 0.182, 10.48], [3.097, 2.569, 7.893], [2.08, 8.963, 5.697], [1.762, 10.338, 6.528], [2.645, 7.499, 6.179], [8.332, 1.097, 7.177], [2.472, 10.2, 7.972], [7.482, 9.965, 5.357], [10.321, 6.966, 8.227], [2.6, 8.617, 10.187], [4.007, 6.961, 5.489], [0.494, 5.757, 9.171], [4.193, 9.822, 14.861], [2.395, 1.121, 5.773], [9.232, 10.293, 9.257], [4.004, 4.117, 9.847], [0.201, 0.15, 6.857], [9.241, 6.435, 7.106], [7.943, 5.784, 7.797], [10.452, 3.06, 10.01], [3.154, 8.936, 8.705], [8.815, 9.892, 11.706], [3.04, 2.859, 9.515], [5.884, 4.93, 5.205], [5.607, 4.17, 21.779], [5.609, 7.67, 21.772], [8.134, 0.676, 21.973], [0.208, 7.955, 19.665], [8.131, 7.674, 21.97], [4.35, 0.67, 23.356], [5.4, 0.62, 19.439], [9.6, 4.172, 23.368], [2.88, 7.667, 21.963], [4.079, 6.499, 10.85], [6.775, 5.819, 20.126], [0.36, 0.683, 21.775], [8.672, 2.269, 16.676], [1.175, 5.987, 19.919], [4.352, 4.168, 23.362], [8.153, 2.598, 18.57], [0.145, 8.366, 16.004], [5.64, 2.422, 23.736], [9.23, 9.609, 16.759], [0.356, 4.17, 21.785], [9.6, 7.673, 23.357], [7.916, 5.89, 18.087], [0.549, 4.006, 19.616], [3.201, 2.416, 23.791], [1.568, 9.435, 20.182], [0.966, 9.848, 15.124], [0.392, 9.425, 23.719], [8.49, 6.224, 16.248], [1.768, 9.421, 22.252], [0.358, 7.669, 21.774], [2.884, 0.673, 21.966], [3.201, 9.418, 23.777], [6.563, 7.466, 18.108], [0.558, 0.644, 19.658], [5.42, 4.186, 19.661], [1.282, 1.015, 17.808], [8.45, 5.928, 23.79], [9.604, 0.674, 23.359], [5.611, 0.68, 21.777], [1.764, 2.42, 22.265], [9.56, 7.988, 14.285], [5.64, 9.421, 23.724], [4.48, 9.154, 18.981], [7.016, 5.922, 22.261], [2.918, 2.228, 17.538], [8.132, 4.173, 21.982], [1.869, 4.013, 18.059], [3.202, 5.923, 23.787], [4.567, 9.275, 16.746], [7.019, 9.425, 22.26], [1.684, 2.386, 20.187], [6.504, 9.238, 16.442], [7.869, 9.247, 18.203], [4.317, 2.566, 19.174], [4.349, 7.667, 23.351], [1.764, 5.917, 22.264], [8.453, 9.424, 23.788], [5.397, 7.533, 19.694], [0.39, 5.925, 23.736], [7.016, 2.424, 22.267], [9.736, 2.222, 19.645], [6.737, 2.503, 20.143], [6.738, 9.384, 20.088], [1.07, 6.552, 15.583], [6.682, 4.082, 17.978], [4.253, 5.864, 19.208], [8.952, 7.435, 18.859], [9.272, 4.494, 18.715], [8.452, 2.423, 23.795], [5.64, 5.922, 23.728], [0.392, 2.42, 23.738], [2.88, 4.169, 21.979], [6.57, 2.587, 15.707], [4.254, 0.633, 17.625], [6.358, 2.379, 12.399], [2.359, 6.181, 17.655], [6.321, 9.19, 13.348], [2.965, 4.711, 14.636], [9.572, 9.792, 19.42], [3.15, 6.748, 14.407], [6.096, 1.148, 14.242], [5.954, 4.032, 14.392], [0.042, 1.198, 15.892], [1.861, 2.395, 15.644], [7.68, 5.939, 13.538], [7.291, 7.926, 14.638], [3.664, 7.495, 16.477], [0.105, 9.871, 12.889], [9.7, 5.733, 14.502], [1.06, 7.927, 17.88], [7.031, 0.76, 18.282], [10.05, 1.301, 13.816]]}, "structure_after_r2SCAN": {"cell_angstrom": [10.5, 10.5, 29.0], "elements": "Si Si O O O O O Si O O Si O O O Si O O O Si O O Si Si O O O O Si O O O O Si O Si O Si O Si O O O O O Si O Si Si Si O O Si Si O O O O O O Si O O O O O Si O Si Si O Si O O O O Hf O Hf Hf Hf O O O O O O Hf Hf Hf O O O Hf Hf Hf O O O O O Hf O O O O Hf Hf O O Hf O Hf O O O Hf Hf O O O Hf Hf O O Hf O Hf Hf O Hf O Hf O O O O O O O O O O O O Y O Lu Y O O O Lu O O Lu O O Y O Y Lu O O O", "tags": "00011101010000001100100100011011000111101101111110000000010110110001011022212212211211211212211211212222111122221212121212111122212211111111222211111111111111111111", "positions_angstrom": [[7.484, 8.54, 6.169], [7.099, 0.85, 6.158], [1.597, 6.34, 5.826], [4.459, -0.105, 11.972], [5.53, 4.228, 12.011], [8.086, 1.08, 11.298], [4.735, 9.194, 8.835], [2.614, 7.134, 10.989], [6.748, 2.186, 5.291], [2.165, 7.46, 12.486], [2.865, 2.581, 6.294], [6.34, 3.605, 7.402], [8.898, 7.745, 6.216], [1.711, 3.65, 5.857], [1.023, 4.974, 6.468], [5.766, 0.5, 7.057], [4.261, 2.308, 15.719], [10.021, 2.901, 13.969], [5.43, 6.338, 5.932], [4.28, 2.982, 5.654], [7.66, 2.494, 13.24], [6.027, 9.98, 8.308], [9.657, 0.68, 7.988], [9.874, 2.755, 11.45], [5.428, 6.012, 7.548], [2.886, 7.628, 7.783], [1.308, 4.886, 8.07], [6.223, 4.995, 13.39], [1.427, 6.258, 10.318], [9.919, 5.189, 6.276], [6.745, 10.453, 9.673], [3.556, 2.077, 12.957], [6.574, 5.019, 8.184], [10.076, 2.051, 8.782], [5.82, 3.424, 5.861], [1.553, 3.067, 10.092], [5.175, 9.773, 13.337], [1.727, 0.24, 11.957], [3.248, 2.709, 14.464], [6.456, 7.503, 5.503], [3.6, 1.539, 10.382], [9.945, 4.624, 9.716], [7.07, 8.876, 7.717], [5.398, 6.36, 13.691], [4.948, 4.976, 10.657], [6.31, 5.067, 9.768], [9.184, 2.042, 12.78], [3.143, 0.886, 11.851], [8.262, -0.302, 10.428], [3.097, 2.569, 7.893], [2.08, 8.963, 5.697], [1.762, 10.338, 6.528], [2.645, 7.499, 6.179], [8.332, 1.097, 7.177], [2.472, 10.2, 7.972], [7.482, 9.965, 5.357], [10.321, 6.966, 8.227], [2.64, 8.542, 10.176], [4.007, 6.961, 5.489], [0.474, 5.751, 9.145], [4.067, 9.101, 14.319], [2.395, 1.121, 5.773], [9.319, 10.146, 9.15], [3.987, 4.003, 9.84], [0.201, 0.15, 6.857], [9.241, 6.435, 7.106], [7.943, 5.784, 7.797], [10.435, 3.07, 9.994], [3.154, 8.936, 8.705], [8.861, 9.031, 11.34], [3.006, 2.777, 9.493], [5.884, 4.93, 5.205], [5.474, 3.433, 21.199], [5.477, 6.933, 21.193], [8.002, -0.061, 21.394], [0.091, 7.212, 19.085], [7.999, 6.938, 21.39], [4.218, -0.067, 22.777], [5.313, -0.066, 18.93], [9.468, 3.435, 22.788], [2.748, 6.93, 21.384], [4.054, 6.307, 10.986], [6.655, 5.106, 19.569], [0.227, -0.054, 21.195], [8.63, 1.53, 16.245], [1.067, 5.271, 19.382], [4.219, 3.431, 22.782], [8.078, 1.854, 18.108], [0.125, 7.755, 15.461], [5.508, 1.685, 23.156], [8.818, 8.33, 16.009], [0.224, 3.433, 21.206], [9.468, 6.936, 22.777], [7.857, 5.161, 17.532], [0.438, 3.298, 19.073], [3.068, 1.679, 23.211], [1.424, 8.724, 19.604], [0.771, 9.421, 14.722], [0.26, 8.688, 23.14], [8.665, 5.41, 15.798], [1.636, 8.684, 21.672], [0.226, 6.932, 21.195], [2.752, -0.064, 21.386], [3.069, 8.681, 23.198], [6.465, 6.719, 17.491], [0.454, -0.067, 19.029], [5.32, 3.489, 19.086], [1.115, 0.448, 17.192], [8.318, 5.191, 23.21], [9.471, -0.063, 22.78], [5.479, -0.057, 21.197], [1.632, 1.683, 21.685], [9.721, 7.344, 13.681], [5.507, 8.684, 23.144], [4.417, 8.458, 18.448], [6.884, 5.186, 21.682], [2.823, 1.582, 17.101], [7.999, 3.436, 21.402], [1.729, 3.337, 17.515], [3.069, 5.186, 23.208], [4.426, 8.674, 16.267], [6.886, 8.688, 21.68], [1.606, 1.652, 19.59], [6.314, 8.681, 15.956], [7.712, 8.499, 17.636], [4.209, 1.866, 18.713], [4.217, 6.93, 22.772], [1.632, 5.18, 21.684], [8.321, 8.686, 23.208], [5.303, 6.79, 19.098], [0.258, 5.188, 23.156], [6.884, 1.687, 21.687], [9.637, 1.5, 19.206], [6.612, 1.755, 19.607], [6.643, 8.628, 19.549], [1.078, 5.942, 15.02], [6.634, 3.338, 17.472], [4.16, 5.137, 18.616], [8.79, 6.686, 18.45], [9.161, 3.752, 18.24], [8.32, 1.686, 23.216], [5.508, 5.184, 23.149], [0.26, 1.683, 23.159], [2.748, 3.432, 21.399], [6.612, 2.133, 15.282], [4.085, -0.031, 17.158], [6.162, 1.717, 11.967], [2.238, 5.444, 17.013], [6.387, 8.869, 12.887], [3.067, 4.289, 14.371], [9.5, 9.103, 18.615], [3.264, 6.362, 14.021], [5.816, 0.691, 13.872], [5.992, 3.991, 14.604], [0.034, 1.033, 15.172], [1.992, 1.889, 15.128], [7.746, 5.502, 13.142], [7.481, 7.612, 14.15], [3.55, 6.898, 16.054], [0.215, 9.201, 12.511], [9.727, 5.046, 14.036], [0.939, 7.184, 17.322], [6.935, 0.034, 17.785], [9.648, 0.544, 13.245]]}, "run_times": ["melt and quench of 2 cells with the learned potential PET-MAD, 64 runs (164 atoms): 2,047 to 5,212 s each on 4 vCPUs (AMD EPYC, Intel Xeon).", "r²SCAN relaxation, 128 runs (164 atoms): 135 to 1,045 s each on 16 vCPUs (AMD EPYC, Intel Xeon).", "HSE06 single point, 4 runs (164 atoms): 810 to 1,024 s each on 16 vCPUs (Intel Xeon)."]}